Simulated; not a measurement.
{"formula": "V2Mo4Ga3C3", "space_group": "C2/c", "property": "relaxed structure and formation energy", "method": {"name": "r²SCAN", "program": "dft", "known_error": "On alloys and other crystals with few anions or none in our tests, it missed measured formation enthalpies by 0.05 eV per atom and volumes by 1.5% on average. Its competing phases and elements may have used any of our builds. Put on one zero, their energies agreed within 0.13 meV per atom in nine of ten, but about one magnetic run in fifty ended in another state."}, "notes": ["A learned potential took the relaxation's first steps, and DFT finished it. No distortion of lower symmetry was looked for, except any that an order of spins or orbitals brings, so the crystal may be unstable against one.", "The hull is built from a list of measured and predicted phases of these elements, in the same method. Most of those were relaxed by a learned potential and then loosely by DFT, which in a few left the potential's cell as it was.", "In our tests the cohesive energies of 22 transition metals missed by 0.4 eV per atom on average, and a compound carries its elements' errors in proportion.", "The states at the Fermi level are averaged over about 0.1 eV.", "A label such as Mo1 counts that element's sites, in the structure's order.", "The formation energy is relative to bcc V, bcc Mo, α-Ga and graphite.", "Our list of phases has no other structure of this formula, so none was compared."], "structure": {"cell": {"a": 9.049, "b": 5.228, "c": 13.259, "beta": 103.11}, "sites": [["V", "8f", 0.057, 0.085, 0.9153], ["Mo", "8f", 0.1136, 0.421, 0.0901], ["Mo", "8f", 0.2178, 0.4147, 0.4097], ["Ga", "4e", 0, 0.5973, 0.25], ["Ga", "8f", 0.1599, 0.0768, 0.2492], ["C", "4c", 0.25, 0.25, 0], ["C", "8f", 0.0792, 0.2379, 0.5]], "relaxed_in": "r²SCAN", "before_relaxation": {"source": "a calculated one from the Open Quantum Materials Database", "space_group": "C2/c", "cell": {"a": 9.081, "b": 5.248, "c": 13.383, "beta": 103.07}, "sites": [["V", "8f", 0.0567, 0.0849, 0.9154], ["Mo", "8f", 0.1133, 0.4205, 0.0895], ["Mo", "8f", 0.2182, 0.4152, 0.4104], ["Ga", "4e", 0, 0.5978, 0.25], ["Ga", "8f", 0.1607, 0.0791, 0.2493], ["C", "4c", 0.25, 0.25, 0], ["C", "8f", 0.0797, 0.2388, 0.5]]}}, "values": {"formation_energy_eV_per_atom": -0.285, "energy_above_hull_meV_per_atom": 40, "cohesive_energy_eV_per_atom": 5.55, "band_gap_eV": 0.0, "states_at_fermi_level_per_eV_per_atom": 0.61, "unenhanced_sommerfeld_coefficient_mJ_per_K2_per_mol_of_atoms": 1.43, "density_g_per_cm3": 7.95, "volume_Å3_per_atom": 12.73, "magnetic_order": "none", "dimensions_of_bonding": 3, "is_polar": false, "nearest_neighbours_Å": {"V–C": 2.01, "Mo–C": 2.1, "V–Ga": 2.71}, "neighbours": {"V": "3 C (2 at 2.01 and 1 at 2.04 Å), 3 Ga (2 at 2.71 and 1 at 2.72 Å), 1 V at 2.82 Å and 8 Mo at 2.86 to 3.06 Å", "Mo1 and Mo2": "3 C at 2.10 to 2.13 Å, 3 Ga at 2.72 to 2.73 Å, 4 V at 2.86 to 3.06 Å and 5 Mo at 2.89 to 3.05 Å", "Ga1 and Ga2": "2 V at 2.71 to 2.72 Å, 4 Mo at 2.72 to 2.73 Å and 6 Ga at 2.90 to 3.08 Å [anticuboctahedron]", "C1": "2 V at 2.04 Å and 4 Mo (2 at 2.10 and 2 at 2.11 Å) [CV₂Mo₄ octahedron, angles 87 to 93°]", "C2": "2 V at 2.01 Å and 4 Mo (2 at 2.11 and 2 at 2.13 Å) [CV₂Mo₄ octahedron, angles 86 to 96°]"}, "lowest_mixture_of_other_formulas": [{"formula": "MoGa2", "space_group": "Cmcm", "share_of_atoms": 0.317, "formation_energy_eV_per_atom": -0.184, "structure_is_from": "Alexandria"}, {"formula": "V6C5", "space_group": "P3_112", "share_of_atoms": 0.306, "formation_energy_eV_per_atom": -0.662, "structure_is_from": "the Materials Project"}, {"formula": "MoC", "space_group": "P-6m2", "share_of_atoms": 0.222, "formation_energy_eV_per_atom": -0.159, "structure_is_from": "the Materials Project"}, {"formula": "Mo3Ga", "space_group": "Pm-3n", "share_of_atoms": 0.156, "formation_energy_eV_per_atom": -0.187, "structure_is_from": "the Materials Project"}], "energy_above_that_mixture_meV_per_atom": 40}, "notes_on_the_results": {"notes": ["Through its 3 C, V shares edges with 1 V and 2 Mo, and corners with 1 V (V–C–V 180°) and 8 Mo. Through its 3 C, each Mo shares edges with 1 V and 2 Mo, and corners with 4 V and 5 Mo (Mo–C–Mo 90 to 180°). That count leaves out Ga.", "No lower state came from starting with parallel or opposed spins."]}, "run_times": {"relaxation_and_ground_state": ["The learned potential PET-OMat, first guess at the structure, which DFT may not use (24 atoms): 8 s on 4 vCPUs (Intel Xeon).", "r²SCAN single point, 11 runs: from 11 s (24 atoms, 120 k-points, light settings) to 82 s (48 atoms, 60 k-points, spin-polarised, light settings) on 16 vCPUs, summing to 5.5 min.", "r²SCAN relaxation, 2 runs (24 atoms, 5 steps): 18 s (144 k-points) and 34 s (297 k-points) on 16 vCPUs (AMD EPYC).", "r²SCAN single point with band energies (24 atoms, 192 k-points, bands at 203 k-points): 40 s on 16 vCPUs (AMD EPYC).", "Together these used 1.9 vCPU-hours."]}}